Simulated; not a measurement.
{"material": "amorphous SiO₂/largely crystalline HfO₂ with an oxide layer of 50% Dy and 50% V", "family": "dipole layers between amorphous silica and largely crystalline hafnia", "design": {"dopant": "Dy", "codopant": "V", "share": 50}, "added_cations_1e14_per_cm2": {"Dy": 3.63, "V": 3.63}, "method": "Learned potentials made this structure. NEP89 quenched the two films, and PET-MAD relaxed them, and then, with every mass set to 25 u, melted the middle of the stack at 5000 K, held it at 3200 K for 4.5 ps, cooled it to 1400 K in 9 ps and then to 100 K, and relaxed it. r²SCAN in our DFT code at 500 eV (PAW, Γ point, dipole correction) then relaxed it for up to 12 steps, towards 0.12 eV/Å. Atoms tagged 0 stayed where the potentials put them, and those tagged 2 moved as one body. The undoped stacks' and crystalline oxides' values were calculated beforehand in our DFT code, with the same PAW files. A threshold shift is the vacuum step of a blank, which is the same stack with a layer of HfO₂, less this stack's. The learned potential is poor for open 4f shells, so it melted Y in place of Dy, and only the DFT relaxation tells the two apart. There Dy is trivalent, with its 4f electrons held in the core, so their levels are left out of the gap.", "check_against_measurements": "This method missed its check: for six elements, differences between mean shifts were 0.32 V off, where 0.25 was allowed and predicting no change gives 0.44. That supports a large change's direction, and not its size. The other quantities are unchecked. Measured with Dy alone, in other stacks: about −0.25 V from a 1 nm cap, of which an unknown share reached the interface (Van Elshocht et al., Journal of Vacuum Science and Technology B 27, 209, 2009). No measured shift was compared for V.", "limits": "There is no silicon channel, gate metal or fixed charge, and the layer was put at the interface by hand. The potentials have no explicit long-range electrostatics. PET-MAD's energies favour large dipoles more than r²SCAN's do, so it probably exaggerates differences between layers. The slab's free faces can set its gap. The melt's height is fixed by an assumed volume for each oxide, which the added thickness mostly repeats.", "note": "This is one small glass. Its step scatters from glass to glass by 0.6 to 1.2 V, depending on the layer, so only the mean of many is a prediction. A state's shares are as our DFT code divides it among the atoms, and another division would give other shares.", "caution": "Some of these results are doubtful; see the notes after them.", "zero_of_the_shifts": "The blank only adds HfO₂ to HfO₂, which should shift nothing, yet its vacuum step lies 0.26 ± 0.05 V from that of the stack with no layer, for an unknown cause. So the zero of these shifts is unsure by about that much, and those from the blank were mostly more negative than the measured ones.", "threshold_shift_of_all_cells_V": {"mean": -0.297, "standard_error": 0.083, "cells": 126, "mean_from_the_stack_with_no_layer": -0.037}, "r2SCAN": {"vacuum_step_hafnia_less_silica_eV": -1.033, "slab_gap_eV": 2.327, "highest_filled_state_shares": {"Si": 0.03, "O": 0.95, "Hf": 0.0, "V": 0.0, "Dy": 0.01}, "lowest_empty_state_shares": {"Si": 0.0, "O": 0.27, "Hf": 0.01, "V": 0.71, "Dy": 0.01}, "threshold_shift_V": 0.411, "largest_force_left_eV_per_angstrom": 0.307, "dopants": {"Dy": {"effective_coordination_number": 4.98, "oxygen_bond_angstrom": 2.24, "share_of_its_oxygens_on_Si": 0.43, "share_of_its_oxygens_on_Hf": 0.52}, "V": {"effective_coordination_number": 3.95, "oxygen_bond_angstrom": 1.717, "share_of_its_oxygens_on_Si": 0.14, "share_of_its_oxygens_on_Hf": 0.36}}, "Si_O_Si_bridges": 42, "oxygens_on_one_Si": 12, "O_O_bonds": 0}, "structure_from_the_learned_potentials": {"cell_angstrom": [10.5, 10.5, 30.0], "elements": "Si O O Si Si O O O O Si O O O Si O Si O Si O O O O Si O Si Si Si Si O O Si O O O Si Si Si Si O O O O Si O O O Si O O O O O O O O Si O O O O O O O O O Si O Si O Si O Si O O O Hf O O Hf O Hf Hf Hf O O Hf Hf O Hf O O O Hf O Hf O O O O O Hf Hf O O Hf O Hf O O O O O O Hf Hf O O Hf O O O O O Hf O Hf O O O Hf O Hf O O O Hf Hf O O Hf O O O O O O O V O O V O O O O V O O Dy O O O Dy O Dy V Dy O", "tags": "011110101110101011011100011100110011010010000101001111111101111000100001212211212121211222211211112122212211112111122122121122222212211212112121111111111111111111111111", "positions_angstrom": [[6.169, 8.598, 8.638], [9.283, 1.338, 13.962], [9.856, 3.185, 9.933], [9.504, 10.055, 11.044], [7.775, 6.068, 11.872], [3.147, 6.063, 6.879], [0.979, 5.1, 11.009], [7.966, 6.501, 6.135], [5.4, 8.232, 10.007], [7.387, 1.68, 17.026], [7.89, 7.119, 13.109], [3.481, 0.656, 8.298], [3.721, 5.548, 10.541], [1.668, 5.991, 7.569], [6.183, 9.16, 13.433], [1.436, 3.488, 6.27], [1.455, 1.256, 13.974], [3.018, 0.905, 13.768], [7.749, 8.847, 8.829], [3.712, 0.968, 15.324], [4.928, 0.96, 10.365], [2.333, 7.495, 11.473], [9.06, 3.06, 6.615], [9.16, 4.525, 7.26], [2.323, 1.757, 8.486], [10.238, 4.068, 11.262], [4.784, 4.879, 11.566], [2.179, 6.188, 10.586], [2.502, 4.258, 5.256], [5.231, 5.897, 5.479], [8.796, 7.854, 9.521], [8.924, 4.873, 11.941], [0.892, 1.212, 9.008], [1.892, 6.64, 9.049], [7.728, 8.747, 13.234], [8.899, 0.222, 15.132], [6.396, 6.218, 6.623], [0.133, 1.477, 13.056], [6.425, 4.864, 7.56], [9.197, 1.808, 7.649], [8.659, 2.663, 16.848], [5.918, 7.503, 7.478], [6.14, 3.351, 6.983], [2.119, 2.193, 6.934], [5.834, 2.175, 8.052], [2.898, 2.571, 9.839], [3.899, 4.96, 5.906], [6.855, 7.154, 16.236], [10.445, 3.09, 5.675], [4.702, 3.563, 6.234], [4.319, 7.302, 13.64], [3.506, 1.824, 12.494], [8.046, 6.948, 10.592], [0.13, 2.976, 12.428], [6.235, 5.564, 11.772], [4.028, 2.176, 10.988], [5.086, 3.38, 11.09], [8.993, 0.698, 10.015], [7.493, 2.953, 6.1], [2.29, 2.288, 17.323], [8.26, 9.547, 11.927], [9.983, 8.754, 10.185], [0.144, 0.27, 11.96], [9.209, 6.753, 8.466], [0.376, 6.528, 6.648], [5.028, 0.92, 8.717], [8.67, 9.27, 14.46], [9.854, 1.72, 9.131], [5.696, 10.062, 8.217], [9.309, 6.097, 7.018], [1.32, 4.409, 7.629], [3.238, 1.025, 16.975], [7.358, 10.147, 22.926], [4.145, 4.397, 15.454], [2.104, 2.412, 24.691], [5.608, 3.783, 23.216], [5.613, 8.826, 21.083], [10.046, 0.369, 16.239], [3.86, 6.367, 24.319], [2.063, 8.734, 21.116], [2.108, 3.782, 23.218], [7.342, 7.474, 20.687], [9.107, 9.033, 23.219], [5.355, 8.853, 17.293], [5.61, 5.221, 24.742], [7.358, 2.156, 20.594], [0.454, 7.248, 20.628], [7.356, 7.621, 22.734], [0.36, 6.368, 24.319], [0.355, 7.62, 22.734], [9.108, 7.663, 24.692], [5.567, 6.253, 21.001], [1.954, 9.919, 19.215], [5.609, 10.472, 24.741], [3.861, 2.32, 20.604], [0.402, 8.667, 19.179], [9.108, 6.241, 20.923], [9.158, 3.479, 21.041], [2.105, 7.662, 24.694], [7.38, 0.882, 18.469], [2.107, 9.032, 23.22], [7.359, 6.368, 24.318], [3.852, 7.62, 22.735], [3.794, 9.083, 19.339], [0.358, 1.119, 24.316], [0.358, 10.146, 22.928], [0.277, 2.088, 20.548], [5.633, 3.518, 21.139], [2.259, 1.027, 20.414], [9.054, 8.423, 17.489], [0.354, 2.37, 22.732], [7.342, 6.169, 19.159], [2.324, 6.248, 20.505], [5.711, 4.889, 19.507], [9.032, 4.919, 19.367], [9.108, 10.471, 24.742], [3.851, 2.37, 22.733], [9.145, 9.789, 19.214], [0.359, 4.897, 22.929], [2.108, 10.47, 24.743], [0.12, 3.299, 18.887], [5.605, 2.413, 24.687], [2.005, 3.459, 20.982], [3.894, 7.522, 20.657], [2.11, 5.22, 24.744], [3.858, 1.119, 24.317], [9.105, 2.413, 24.688], [3.858, 4.896, 22.929], [5.605, 7.663, 24.69], [9.108, 3.784, 23.216], [0.276, 5.923, 19.064], [7.358, 1.12, 24.315], [3.857, 10.146, 22.929], [8.976, 0.931, 20.63], [0.43, 3.492, 15.788], [5.607, 9.034, 23.218], [5.567, 10.04, 19.163], [7.353, 2.372, 22.732], [5.563, 1.064, 20.525], [0.24, 2.081, 17.076], [9.109, 5.222, 24.742], [9.131, 8.764, 21.01], [7.359, 4.899, 22.926], [4.515, 6.617, 18.745], [9.418, 6.722, 15.251], [7.324, 3.59, 19.21], [7.275, 8.946, 19.26], [8.59, 7.042, 16.643], [8.858, 5.4, 17.281], [4.02, 3.734, 19.188], [3.598, 5.836, 14.322], [4.438, 0.917, 18.069], [7.443, 0.579, 15.808], [0.224, 0.711, 18.897], [2.034, 5.982, 14.433], [5.715, 4.051, 16.013], [5.992, 2.483, 16.716], [3.945, 4.797, 12.947], [4.731, 9.068, 14.987], [3.433, 9.902, 13.373], [6.91, 4.365, 14.901], [4.119, 6.987, 16.056], [2.006, 4.621, 19.017], [5.828, 5.127, 17.34], [4.204, 8.479, 11.73], [5.31, 7.118, 17.215], [9.188, 4.443, 15.287], [2.361, 10.176, 17.23]]}, "structure_after_r2SCAN": {"cell_angstrom": [10.5, 10.5, 30.0], "elements": "Si O O Si Si O O O O Si O O O Si O Si O Si O O O O Si O Si Si Si Si O O Si O O O Si Si Si Si O O O O Si O O O Si O O O O O O O O Si O O O O O O O O O Si O Si O Si O Si O O O Hf O O Hf O Hf Hf Hf O O Hf Hf O Hf O O O Hf O Hf O O O O O Hf Hf O O Hf O Hf O O O O O O Hf Hf O O Hf O O O O O Hf O Hf O O O Hf O Hf O O O Hf Hf O O Hf O O O O O O O V O O V O O O O V O O Dy O O O Dy O Dy V Dy O", "tags": "011110101110101011011100011100110011010010000101001111111101111000100001212211212121211222211211112122212211112111122122121122222212211212112121111111111111111111111111", "positions_angstrom": [[6.169, 8.598, 8.638], [9.695, 1.188, 14.051], [9.888, 3.174, 9.934], [9.524, 10.052, 11.054], [7.822, 6.054, 11.902], [3.147, 6.063, 6.879], [1.014, 5.08, 11.024], [7.966, 6.501, 6.135], [5.379, 8.257, 9.996], [7.866, 1.672, 16.785], [8.093, 7.086, 13.104], [3.481, 0.656, 8.298], [3.729, 5.956, 10.731], [1.668, 5.991, 7.569], [6.491, 9.066, 13.829], [1.436, 3.488, 6.27], [1.775, 1.164, 13.791], [3.377, 1.026, 13.606], [7.749, 8.847, 8.829], [4.172, 1.171, 15.082], [4.988, 1.108, 10.334], [2.0, 7.647, 11.437], [9.06, 3.06, 6.615], [9.16, 4.525, 7.26], [2.323, 1.757, 8.486], [10.271, 4.044, 11.253], [4.767, 5.048, 11.612], [2.07, 6.293, 10.622], [2.502, 4.258, 5.256], [5.231, 5.897, 5.479], [8.768, 7.834, 9.534], [8.967, 4.836, 11.914], [0.892, 1.212, 9.008], [1.892, 6.64, 9.049], [7.958, 8.691, 13.357], [9.298, 0.021, 15.149], [6.396, 6.218, 6.623], [0.392, 1.411, 12.991], [6.425, 4.864, 7.56], [9.197, 1.808, 7.649], [9.179, 2.575, 16.514], [5.918, 7.503, 7.478], [6.14, 3.351, 6.983], [2.119, 2.193, 6.934], [5.834, 2.175, 8.052], [2.892, 2.633, 9.784], [3.899, 4.96, 5.906], [7.705, 7.085, 15.99], [10.445, 3.09, 5.675], [4.702, 3.563, 6.234], [4.141, 7.379, 13.542], [3.709, 2.07, 12.41], [8.001, 6.897, 10.574], [0.182, 2.966, 12.46], [6.249, 5.615, 11.94], [4.105, 2.36, 10.872], [5.03, 3.666, 10.844], [8.998, 0.694, 10.023], [7.493, 2.953, 6.1], [2.82, 2.306, 17.138], [8.34, 9.587, 12.039], [9.951, 8.732, 10.202], [0.268, 0.276, 11.84], [9.209, 6.753, 8.466], [0.376, 6.528, 6.648], [5.028, 0.92, 8.717], [9.14, 9.094, 14.43], [9.854, 1.72, 9.131], [5.696, 10.062, 8.217], [9.309, 6.097, 7.018], [1.32, 4.409, 7.629], [3.836, 1.116, 16.762], [8.146, 10.059, 22.53], [4.738, 4.37, 15.238], [2.892, 2.324, 24.296], [6.396, 3.695, 22.82], [6.446, 8.754, 20.672], [10.348, 0.132, 16.39], [4.648, 6.279, 23.923], [2.861, 8.647, 20.733], [2.896, 3.694, 22.823], [8.18, 7.44, 20.274], [9.895, 8.945, 22.823], [6.056, 8.878, 16.933], [6.398, 5.134, 24.347], [8.117, 2.067, 20.215], [1.242, 7.174, 20.22], [8.144, 7.533, 22.339], [1.148, 6.28, 23.923], [1.143, 7.532, 22.339], [9.896, 7.575, 24.296], [6.377, 6.184, 20.648], [2.83, 9.887, 18.95], [6.398, 10.384, 24.346], [4.641, 2.226, 20.134], [1.313, 8.594, 18.754], [9.897, 6.165, 20.592], [9.926, 3.392, 20.693], [2.893, 7.574, 24.298], [7.85, 0.976, 18.248], [2.895, 8.944, 22.824], [8.148, 6.28, 23.922], [4.64, 7.532, 22.34], [4.608, 8.989, 18.985], [1.146, 1.031, 23.921], [1.146, 10.058, 22.533], [1.045, 1.986, 20.211], [6.38, 3.432, 20.733], [2.991, 0.926, 20.242], [9.994, 8.085, 17.173], [1.142, 2.282, 22.337], [8.154, 6.122, 18.78], [3.126, 6.179, 20.022], [6.497, 4.834, 19.147], [9.793, 4.842, 19.05], [9.896, 10.383, 24.346], [4.639, 2.282, 22.337], [10.057, 9.657, 18.662], [1.148, 4.809, 22.533], [2.896, 10.383, 24.347], [0.742, 3.211, 18.525], [6.393, 2.325, 24.292], [2.748, 3.387, 20.524], [4.687, 7.402, 20.273], [2.899, 5.132, 24.348], [4.646, 1.031, 23.921], [9.893, 2.325, 24.292], [4.646, 4.808, 22.533], [6.394, 7.575, 24.294], [9.896, 3.696, 22.821], [1.019, 5.834, 18.693], [8.147, 1.032, 23.919], [4.645, 10.058, 22.533], [9.742, 0.853, 20.128], [0.988, 3.217, 15.389], [6.395, 8.946, 22.822], [6.37, 9.974, 18.914], [8.141, 2.284, 22.336], [6.308, 0.955, 20.294], [0.728, 2.01, 16.833], [9.897, 5.134, 24.346], [9.986, 8.673, 20.542], [8.147, 4.811, 22.531], [5.445, 6.646, 18.39], [10.124, 6.442, 14.78], [8.098, 3.548, 18.869], [8.114, 8.944, 18.814], [9.442, 6.797, 16.252], [9.624, 5.184, 16.89], [4.786, 3.75, 18.794], [3.883, 5.839, 14.395], [4.859, 1.007, 18.081], [7.841, 0.444, 15.715], [1.113, 0.627, 18.564], [2.454, 5.875, 15.054], [6.323, 4.001, 15.703], [6.457, 2.426, 16.452], [3.86, 4.816, 12.939], [4.728, 9.064, 14.954], [3.78, 10.046, 13.136], [7.489, 4.2, 14.525], [4.934, 6.896, 15.756], [2.72, 4.478, 18.567], [6.612, 5.06, 16.978], [3.992, 8.405, 11.608], [6.183, 7.169, 16.872], [9.759, 4.209, 14.833], [3.196, 10.108, 16.817]]}, "notes_on_the_results": {"known_limit": "Where our DFT code holds a lanthanide's 4f shell in the core, it uses pslibrary's PAW files with an added f projector. That projector was set by agreement with VASP, so a repeat in VASP isn't wholly independent. "}, "run_times": ["melt and quench of 2 cells with the learned potential PET-MAD, 64 runs (168 atoms): 2,543 to 5,725 s each on 4 vCPUs (AMD EPYC, Intel Xeon).", "r²SCAN relaxation in our DFT code, 128 runs (168 atoms): 115 to 1,198 s each on 16 vCPUs (AMD EPYC, Intel Xeon).", "HSE06 single point in our DFT code, 4 runs (168 atoms): 693 to 1,513 s each on 16 vCPUs (AMD EPYC, Intel Xeon)."]}